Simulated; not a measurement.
{"formula": "Na2BaAl4Si4O16", "space_group": "Iba2", "property": "spin–orbit splittings at the band edges", "method": {"name": "r²SCAN with spin–orbit coupling", "program": "dft", "known_error": "In our tests on 11 semiconductors with no atom heavier than tellurium, r²SCAN's split-off energies were typically 5% under the measured ones (in Carrier and Wei, arXiv:cond-mat/0403409), while its gaps are usually too narrow, and its spin splittings have had only one test against measurement (Sakano et al., arXiv:1205.3005)."}, "notes": ["The bands, and so the gap, were made self-consistent with spin–orbit coupling, with no atom moved.", "The remaining notes are on the crystal's structure and ground state.", "The gap in r²SCAN is typically 20 to 30% too narrow, by our tests."], "structure": {"cell": {"a": 8.529, "b": 9.984, "c": 16.782}, "sites": [["Na", "8c", 0.0384, 0.1749, 0], ["Ba", "4a", 0, 0, 0.2502], ["Al", "8c", 0.0707, 0.3132, 0.3415], ["Al", "8c", 0.2223, 0.446, 0.0932], ["Si", "8c", 0.0775, 0.3062, 0.6582], ["Si", "8c", 0.2349, 0.4414, 0.9073], ["O", "8c", 0.0037, 0.2907, 0.7464], ["O", "8c", 0.0511, 0.3535, 0.0929], ["O", "8c", 0.0753, 0.3555, 0.9098], ["O", "8c", 0.122, 0.1513, 0.3737], ["O", "8c", 0.1269, 0.1552, 0.6309], ["O", "8c", 0.2137, 0.0116, 0.4968], ["O", "8c", 0.2229, 0.4119, 0.655], ["O", "8c", 0.2241, 0.4294, 0.3484]], "relaxed_in": "r²SCAN", "starting_structure": "a measured one from the Crystallography Open Database"}, "values": {"r²SCAN_gap_without_the_coupling_eV": 5.52, "r²SCAN_gap_with_the_coupling_eV": 5.52, "valence_top_at": "Γ", "conduction_bottom_at": "Γ", "valence_spin_splitting_meV": 0, "valence_spin_splitting_coefficient_α_eV_Å": "under 0.05", "conduction_spin_splitting_meV": 0, "conduction_spin_splitting_coefficient_α_eV_Å": "under 0.05"}, "ground_state": {"method": "r²SCAN", "program": "dft", "energy_above_hull_meV_per_atom": 0, "magnetic_order": "none"}, "notes_on_the_results": {"notes": ["Without the coupling, neither edge is a threefold level that lies clear of the other bands, so no split-off energy is given.", "Spins at the valence edge: the band's two branches lie within 1 meV of each other. Near Γ they have no splitting that is linear in k, or one with a coefficient under 0.05 eV Å. The fit gives about 0.011, which is too small to be resolved here.", "Spins at the conduction edge: the band's two branches lie within 1 meV of each other. Near Γ they have no splitting that is linear in k, or one with a coefficient under 0.05 eV Å."]}, "run_times": {"this_property": ["r²SCAN+SOC single point with band energies (54 atoms, 16 k-points, with a search for the band edges over many further k-points): 3.6 min on 16 vCPUs (AMD EPYC)."]}}